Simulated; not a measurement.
{"formula": "CuCr2O4H", "space_group": "P-6m2", "property": "refractive index and optical absorption", "method": {"name": "r²SCAN+U by independent particles, moved to HSE06's gap, without excitons, local fields, phonons or spin–orbit coupling", "program": "dft", "known_error": "We have no test on magnets, and in our tests on 54 other crystals with direct gaps over 1.2 eV, it missed the refractive index measured below the gap by 3% on average."}, "notes": ["In a magnet one shift for all transitions is crude, and those within an ion's own shell, which colour many such crystals, are missing. Its magnetic order, with its orbitals, has less symmetry than the given structure, and so adds to any difference between polarisations. Domains, or warmth, would average that part out.", "The onsets share the error of HSE06's gap. In our tests on 44 magnetic insulators of 3d metals, HSE06 missed the measured gap, mostly an edge of absorption, by 0.7 eV on average, and was usually too wide.", "The remaining notes are on the crystal's structure and ground state.", "r²SCAN binds monovalent Cu in oxides too weakly against divalent Cu and the metal, by about 0.1 eV for each Cu atom in our test against measurement. So it makes Cu₂O unstable against CuO and Cu, though the real one is stable.", "In our tests on oxides, the gap in r²SCAN with a U missed measured ones by 0.5 eV on average, and was about as often too wide as too narrow.", "r²SCAN+U can choose the wrong magnetic order, or give one to a crystal that really has none."], "caution": "Some of these results are doubtful; see the notes after them.", "structure": {"cell": {"a": 2.979, "c": 10.104}, "sites": [["Cu", "1a", 0, 0, 0], ["Cr", "2h", "1/3", "2/3", 0.2817], ["O", "2g", 0, 0, 0.1817], ["O", "2i", "2/3", "1/3", 0.3812], ["H", "1f", "2/3", "1/3", 0.5]], "relaxed_in": "r²SCAN+U (U = 1 eV on Cr)", "starting_structure": "a calculated one from the Open Quantum Materials Database"}, "values": {"refractive_index_at_long_wavelengths": 2.23, "electronic_permittivity": 4.95, "refractive_index_at_589_nm": 2.32, "refractive_index_at_589_nm_by_polarisation": {"across c": 2.37, "along c": 2.21}, "birefringence_at_long_wavelengths": 0.127, "birefringence_at_589_nm": 0.165, "abbe_number": 17, "onset_of_direct_absorption_at_1_per_μm_eV": 3.91, "onset_above_band_gap_eV": 0.4, "onset_of_direct_absorption_at_10_per_μm_eV": 3.97, "direct_absorption_at_589_nm_per_μm": 0, "efficiency_of_an_ideal_solar_cell_0.5_μm_thick_by_direct_absorption_percent": 0.1}, "ground_state": {"method": "r²SCAN+U", "program": "dft", "energy_above_hull_meV_per_atom": 8, "magnetic_order": "antiferromagnetic"}, "notes_on_the_results": {"notes": ["Every transition is moved up by 1.28 eV, which makes the least direct gap 3.75 eV, as in HSE06. The band gap in HSE06 is 3.51 eV, and without phonons nothing is absorbed between the two.", "The transition across r²SCAN+U's least direct gap is forbidden or nearly so: its Kane energy 2|p|²/m is under 0.01 eV. The first transition at that point whose mean Kane energy is 1 eV or more lies 2.50 eV higher.", "Some polarisation reaches 1 per μm at 3.81 eV, and each has done so by 3.93 eV. But they don't all reach it at once until 4.23 eV. By axis, it is first reached at 3.91 eV across c and 3.81 eV along c.", "Up to 11 eV, the mean ε₂, smoothed by 0.1 eV, has 5 peaks, of which the lowest in energy and the most prominent are 4.3 at 4.2 eV, 5.9 at 5.4 eV, 5.0 at 7.0 eV and 6.0 at 8.2 eV.", "The order of its spins splits polarisations that the given structure makes alike, so the spread of the onsets is unsure, and the birefringence may owe something to that order.", "The remaining notes are on the crystal's structure and ground state.", "In its magnetic order, a distortion strains the crystal by up to 0.5% and shifts atoms by up to 0.01 Å, which is averaged out in the structure that is given."]}, "run_times": {"this_property": ["HSE06 single point with band energies (16 atoms, 40 k-points, bands at 10 k-points, spin-polarised): 2.0 min on 16 vCPUs (Intel Xeon).", "r²SCAN+U single point with independent-particle optics (16 atoms, 384 k-points, 131 bands, k·p interpolation between the k-points, spin-polarised): 2.5 min on 16 vCPUs (Intel Xeon).", "r²SCAN+U single point with independent-particle optics (16 atoms, 384 k-points, 1 k-point for the optics, 42 empty bands, spin-polarised): 53 s on 16 vCPUs (Intel Xeon).", "Together these used 86 vCPU-minutes."]}}